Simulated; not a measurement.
{"formula": "YAuZn4", "space_group": "Cmcm", "property": "electric field gradients and quadrupole couplings", "method": {"name": "r²SCAN", "program": "dft", "known_error": "These runs use's own PAW data, which differ from the ground state's."}, "notes": ["The gradients are for atoms at rest. Vzz is the tensor's principal value of largest size. A coupling is the size of eQVzz/h, for the isotope's tabulated quadrupole moment Q (Stone, IAEA, INDC(NDS)-0833, 2021). A site's number counts its element's sites in the structure's order.", "Spin–orbit coupling is left out, which can move the gradients at and beside Au. In our tests it moved some heavy elements' by next to nothing, and Bi's in Bi₂Se₃ by over half."], "caution": "Some of these results are doubtful; see the notes after them.", "structure": {"cell": {"a": 4.071, "b": 15.835, "c": 6.628}, "sites": [["Y", "4c", 0, 0.381, 0.25], ["Au", "4c", 0, 0.7361, 0.25], ["Zn", "4a", 0, 0, 0], ["Zn", "4c", 0, 0.5699, 0.25], ["Zn", "8f", 0, 0.1639, 0.0596]], "relaxed_in": "r²SCAN", "starting_structure": "a calculated one from the Alexandria database"}, "values": {"sites": {"Y": {"Vzz_1e21_V_per_m2": 5.71, "asymmetry": 0.82}, "Au": {"Vzz_1e21_V_per_m2": -18.3, "asymmetry": 0.39, "Vzz_axis": "along b (towards a neighbouring Zn)", "isotope": "197Au", "quadrupole_coupling_size_MHz": 243, "highest_NQR_line_MHz": 124}, "Zn1": {"Vzz_1e21_V_per_m2": -4.84, "asymmetry": 0.45, "isotope": "67Zn", "quadrupole_coupling_size_MHz": 14.3, "highest_NQR_line_MHz": 4.13}, "Zn2": {"Vzz_1e21_V_per_m2": -3.77, "asymmetry": 0.44, "isotope": "67Zn", "quadrupole_coupling_size_MHz": 11.1, "highest_NQR_line_MHz": 3.22}, "Zn3": {"Vzz_1e21_V_per_m2": -3.49, "asymmetry": 0.45, "isotope": "67Zn", "quadrupole_coupling_size_MHz": 10.3, "highest_NQR_line_MHz": 2.98}}}, "ground_state": {"method": "r²SCAN", "program": "dft", "energy_above_hull_meV_per_atom": 92, "magnetic_order": "none"}, "notes_on_the_results": {"notes": ["By Löwdin's projections in the DFT code, Au's d orbitals hold 9.72 electrons, and dxy + dx²−y² − (dxz + dyz)/2 − dz² is +0.03, with z along the axis of Vzz. These counts move charge from anions to cations, so they compare only between sites with like neighbours, and to about 0.03 electron. A positive imbalance makes Vzz more positive, but uneven p orbitals, which aren't counted, often outweigh it.", "The gradient at Au is less sure than the known error says. Those of linear gold(I) were 11 to 38% too small, and those of square-planar gold(III) up to 1.9 mm/s off, most of all where the measured one is near zero.", "At Y, Zn1, Zn2 and Zn3, a coarser mesh of k-points may change the gradient by up to a quarter, or by 0.04 × 10²¹ V/m² where it is small.", "Where the asymmetry is near 1, Vzz's sign and axis say little."]}, "run_times": {"this_property": ["r²SCAN single point with electric field gradients (12 atoms, 960 k-points): 59 s on 4 vCPUs (Intel Xeon).", "r²SCAN single point with electric field gradients on a coarser k-mesh as a check (12 atoms, 480 k-points): 16 s on 4 vCPUs (AMD EPYC).", "r²SCAN single point (12 atoms, 480 k-points): 22 s on 16 vCPUs (Intel Xeon).", "Together these used 11 vCPU-minutes."]}}